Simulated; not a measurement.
{"property": "migration barrier, by several methods", "host": "TiO2", "host_structure": "rutile", "defect": "interstitial Fe", "charge": 3, "unpaired_electrons": 3, "definition": "The highest point of the lowest path that was found on which the guest can travel without end in at least one direction, counted from the defect's lowest form (a form is a relaxed local minimum), at a fixed charge and spin. As for diffusion in equilibrium, the path needn't pass through that form, though a guest that starts there has to get out of it first. The guest may take a host atom's site while that atom stays beside it (within 3.3 Å for the lowest form, unless the path has a lower one, and about 4.5 Å on the way, or 0.3 Å more in the larger cell). It leaves out the energy to form the defect, and any trapping at others. That path is r²SCAN's, for travel along [0 0 1]. A rough first look in r²SCAN tried the charges +3, +2, +1 and 0, and set aside 0, for which it had no lowest form that held its carriers. This one was taken as the lowest of the rest over part of the gap. It needn't be the stable one at a given Fermi level.", "in_every_method": "The structures are r²SCAN's, in fixed supercells on the host's r²SCAN lattice, and the other methods' values are at those. A method shares the doubts of those that it builds on. There is no zero-point, thermal or spin–orbit term, and the two functionals have no added dispersion term. The number of unpaired electrons is held. A charged cell has a uniform background, and no correction, which would nearly cancel in a barrier.", "check_against_measurements": "The only measured barriers of interstitials in oxides were of H, Li and He in TiO₂, SnO₂ and In₂O₃. The methods agreed far better with each other than with those. The search can miss a lower form or path, which no later method would mend, and a measured barrier can include trapping or be along a harder direction.", "methods": [{"method": "r²SCAN", "program": "dft", "how": "Plane-wave PAW DFT, on the host's r²SCAN lattice, with the supercell fixed and all atoms free. Forms were relaxed from many starts and joined by climbing-image elastic bands, in r²SCAN at 420 eV, in 72 sites with one mean-value k-point. The search then went on from its low forms and hops in 270 sites with one mean-value k-point. In all it took 174 relaxations and 154 bands in r²SCAN. r²SCAN's barrier is from single points on the deciding structures, at 520 eV with 2×2×2 k-points. Those runs were made earlier, and aren't among the times below.", "known_error": "It missed 5 measured barriers in oxides by 0.42 eV on average (at worst 1.16 too low).", "doubts": ["Some of these results are doubtful; see the notes after them."], "barrier_eV": 0.79, "notes_on_the_results": {"doubts": ["The test that the top is a first-order saddle didn't settle.", "If the spin changes on the way, to 5 unpaired electrons, the barrier in r²SCAN could be as low as 0.20 eV. The crossing between the spins wasn't calculated.", "In HSE06 the form with 5 unpaired electrons is 0.30 eV lower, and its own barrier is 0.24 eV. That was in the earlier runs, in which HSE06 also relaxed the structures."]}}, {"method": "HSE06", "program": "dft", "how": "r²SCAN's value, plus the change from r²SCAN to HSE06 in self-consistent single points, in 72 sites at 520 eV with one mean-value k-point.", "known_error": "It missed 5 measured barriers in oxides by 0.44 eV on average (at worst 1.17 too low).", "barrier_eV": 0.71}, {"method": "RPA+ on r²SCAN's orbitals", "program": "dft", "how": "r²SCAN's value, plus the change from r²SCAN to exact exchange with random-phase correlation and a local short-range correction, evaluated once on r²SCAN's orbitals. That is for the whole cell of 72 sites at 500 eV, without the cores' correlation, at the one k-point (½, ½, 0).", "known_error": "It missed 5 measured barriers in oxides by 0.47 eV on average (at worst 1.16 too low). Another k-point moved its change by up to 0.24 eV in a test with a small gap, and by 0.03 or less in four others.", "barrier_eV": 0.65, "each_run_with_its_scf": ["16.3 minutes on 32 vCPUs, with 22 GiB", "16.9 minutes on 32 vCPUs, with 22 GiB"]}, {"method": "RPA+ on HSE06's orbitals", "program": "dft", "how": "HSE06's value, plus the change from HSE06 to exact exchange with random-phase correlation and a local short-range correction, evaluated once on HSE06's orbitals. That is for the whole cell of 72 sites at 500 eV, without the cores' correlation, at the one k-point (½, ½, 0).", "known_error": "It missed 5 measured barriers in oxides by 0.47 eV on average (at worst 1.16 too low). Other k-points moved its change by up to 0.05 eV in five hops in Si and Ge.", "barrier_eV": 0.69, "each_run_with_its_scf": ["21.3 minutes on 32 vCPUs, with 28 GiB", "28.6 minutes on 32 vCPUs, with 28 GiB"]}, {"method": "CCSD(T) embedded in RPA+", "program": "dft", "how": "The value in RPA+ on HSE06's orbitals, plus the change when coupled cluster with singles, doubles and perturbative triples replaces it for 45 electrons on and around 1 Fe and 4 O, in the same cell and at the same k-point. It keeps about 8 to 11 virtual natural orbitals for each occupied one, with an MP2 correction for more. The rest of the crystal stays in RPA+.", "known_error": "It missed 5 measured barriers in oxides by 0.46 eV on average (at worst 1.13 too low). A larger region or more virtual orbitals moved it by up to 0.03 eV in five simple closed-shell hops.", "barrier_eV": 0.7, "each_run_with_its_scf_and_rpa": ["58.2 minutes on 32 vCPUs, with 37 GiB", "52.2 minutes on 32 vCPUs, with 42 GiB"]}], "warnings_in_those_runs": {"correlation_precision": "With these settings, the correlated method runs partly below double precision."}, "structures": {"about": "r²SCAN's places in the smaller cell, in Å, of the atoms near the change, at the minimum and then at the saddle, where like atoms are paired by nearness. The saddle needn't lie beside the minimum, so the arrows needn't show a single hop, and an atom's periodic image may be nearer to the guest than the place that is shown. A star marks CCSD(T)'s region.", "unit_cell_ang": [[4.597, 0.0, 0.0], [0.0, 4.597, 0.0], [0.0, 0.0, 2.953]], "supercell_ang": [[9.194, 0.0, 0.0], [0.0, 9.194, 0.0], [4.597, 4.597, 8.86]], "atoms": ["Fe* 0.00 0.00 0.00 → 0.00 0.00 0.73", "O* 1.50 -0.97 0.00 → 1.43 -0.95 0.09", "O* -1.50 0.97 0.00 → -1.43 0.94 0.09", "O* -0.81 -1.29 1.37 → -0.94 -1.43 1.39", "O* 0.80 1.28 1.36 → 0.94 1.43 1.39", "O -0.80 -1.28 -1.37 → -0.84 -1.38 -1.41", "O 0.81 1.29 -1.37 → 0.84 1.37 -1.40", "Ti 0.05 -2.59 0.00 → 0.06 -2.60 -0.02", "Ti -0.05 2.60 0.00 → -0.07 2.59 -0.02", "O 1.44 -0.88 2.94 → 1.37 -0.84 2.88", "O -1.44 0.88 2.94 → -1.37 0.84 2.88", "Ti 2.49 0.02 1.53 → 2.59 0.07 1.50", "Ti -2.49 -0.02 1.53 → -2.60 -0.07 1.49", "Ti -2.49 -0.02 -1.53 → -2.30 -0.04 -1.52", "Ti 2.49 0.02 -1.53 → 2.30 0.05 -1.51", "Ti -0.05 2.15 2.93 → -0.05 2.30 2.99", "Ti 0.05 -2.15 2.93 → 0.05 -2.30 3.00"]}, "run_times": ["r²SCAN single point, in the DFT code, 2 runs (73 atoms): 14 s each on 16 vCPUs (AMD EPYC).", "HSE06 single point, in the DFT code, 2 runs (73 atoms): 95 to 111 s each on 16 vCPUs (AMD EPYC).", "RPA+ single point on r²SCAN's orbitals, in the DFT code, 2 runs (73 atoms): 977 to 1,016 s each on 32 vCPUs (AMD EPYC).", "RPA+ single point on HSE06's orbitals, in the DFT code, 2 runs (73 atoms): 1,280 to 1,718 s each on 32 vCPUs (AMD EPYC).", "CCSD(T) within RPA+ single point on HSE06's orbitals, in the DFT code, 2 runs (73 atoms): 3,137 to 3,494 s each on 32 vCPUs (AMD EPYC)."]}